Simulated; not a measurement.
{"material": "amorphous Ca₆₈Ti₂₀La₁₂", "nominal_atomic_percent": {"Ca": 68.0, "La": 12.0, "Ti": 20.0}, "how_its_cells_were_made": "The learned potential PET-MAD-S 1.6 cooled 6 melts of about 100 atoms (starting temperature 1600 to 1900 K) at 17 to 21 K/ps, with its pressure corrected to DFT's, to 45% of their starting temperature, and then to 300 K in a few ps. VASP, in r²SCAN at one k-point, without spin, then relaxed each glass's atoms and volume at 0 K. So fast a quench leaves more disorder than a real glass has, and the composition may really crystallise or unmix.", "caution": "Some of these results are doubtful; see the notes after them.", "cell": "Number 3 of 5. One cell's values scatter about the glass's.", "atoms_in_the_cell": {"Ca": 68, "La": 12, "Ti": 20}, "structure": {"method": "A learned potential's quench, relaxed in r²SCAN by VASP.", "cubic_cell_side_angstrom": 15.516, "positions_angstrom": {"Ca": [[6.67, 6.86, 14.75], [13.15, 1.52, 13.62], [5.03, 7.28, 6.6], [11.57, 6.92, 10.77], [11.46, 9.96, 8.36], [11.92, 11.62, 5.0], [1.96, 10.59, 12.95], [3.29, 11.63, 6.07], [6.78, 2.55, 14.92], [6.32, 14.32, 0.08], [15.43, 0.08, 0.75], [6.42, 14.19, 6.12], [10.28, 2.66, 11.65], [4.03, 4.42, 12.93], [2.33, 9.17, 9.13], [15.1, 11.7, 0.24], [8.04, 14.7, 12.18], [10.32, 7.92, 14.24], [14.36, 7.27, 7.76], [5.76, 10.54, 8.67], [1.72, 8.18, 5.59], [9.02, 12.45, 2.56], [8.68, 8.25, 2.21], [5.53, 11.88, 3.14], [2.51, 15.51, 6.41], [2.88, 13.18, 0.05], [3.82, 15.23, 3.06], [8.18, 5.52, 11.8], [8.44, 7.13, 8.19], [8.12, 10.29, 5.69], [11.63, 10.78, 12.05], [8.84, 11.67, 14.43], [12.51, 6.47, 1.66], [14.29, 8.48, 14.44], [5.41, 4.99, 9.38], [8.18, 9.36, 11.43], [9.86, 0.41, 15.23], [11.6, 14.45, 11.29], [12.35, 13.38, 14.56], [14.73, 0.02, 9.56], [11.32, 2.48, 4.72], [14.41, 9.09, 3.58], [0.92, 2.48, 12.72], [2.64, 7.59, 15.0], [2.28, 10.1, 2.21], [4.69, 8.0, 11.66], [8.99, 12.56, 9.27], [5.36, 12.0, 12.17], [0.45, 13.08, 3.66], [12.71, 2.77, 1.48], [2.83, 1.95, 9.66], [13.84, 15.15, 5.95], [15.5, 2.9, 7.16], [1.77, 12.81, 9.9], [6.54, 2.15, 11.1], [5.07, 7.91, 3.04], [0.8, 6.32, 11.95], [5.47, 10.22, 15.34], [3.92, 0.03, 12.81], [13.97, 3.73, 10.4], [12.1, 14.64, 2.61], [1.99, 5.47, 8.6], [15.01, 11.3, 7.12], [14.6, 9.36, 10.7], [5.23, 14.44, 9.35], [11.68, 4.66, 7.77], [11.74, 10.35, 1.27], [11.06, 7.53, 5.2]], "La": [[12.93, 5.1, 13.65], [14.26, 5.21, 4.69], [0.49, 2.38, 3.62], [4.25, 4.87, 1.19], [0.2, 14.32, 12.83], [11.21, 1.13, 8.43], [7.85, 0.29, 3.09], [9.93, 4.36, 15.29], [1.56, 6.0, 2.74], [9.99, 14.44, 6.26], [2.94, 2.03, 0.38], [0.08, 4.55, 0.01]], "Ti": [[13.59, 12.47, 9.89], [9.17, 2.71, 1.99], [7.44, 5.94, 4.51], [5.79, 2.75, 2.58], [7.89, 3.25, 4.23], [8.46, 3.3, 8.69], [7.5, 4.86, 1.9], [8.66, 1.97, 6.53], [5.47, 1.94, 5.07], [12.27, 13.26, 8.23], [4.86, 4.68, 4.49], [9.14, 4.72, 6.1], [3.68, 3.11, 6.5], [9.71, 5.06, 3.28], [8.2, 0.47, 8.74], [3.28, 2.9, 3.7], [2.05, 4.81, 5.38], [6.64, 4.08, 6.6], [14.64, 12.14, 12.26], [6.18, 1.86, 7.83]]}}, "density": {"method": "The volume that VASP's r²SCAN gave after the learned potential's quench.", "known_error": "Against 31 measured amorphous metals it was 3% high on average, and its root-mean-square error in a change was 9%.", "g_per_cm3": 2.38}, "resistivity": {"method": "Calculated by the Kubo–Greenwood formula, in r²SCAN without spin, by our plane-wave PAW DFT code, at 500 eV on a shifted 3×3×3 mesh. The formula's delta function is broadened to a half-width of 0.1 eV at 1/e of its height. The conductivity is averaged over the axes. The structure is VASP's relaxed one, with no thermal motion, so the temperature enters only by the Fermi function. Spin–orbit coupling, localisation beyond the cell, and a real sample's impurities, voids and surfaces are left out.", "known_error": "It narrowly missed our bar on 93 measured amorphous metals with under 40% of Mn, Fe and Co. It was about 10% low on average, and the root-mean-square error of the logarithm was 26% (32% among films), against 53% for one constant. By a split made afterwards, the 71 that are based on transition metals give 21% against 28%, with 83% of clearly different pairs in the right order, where our bar is 85%. All ten that measure over 300 µΩ cm came out at 0.4 to 0.7 of that. Only one of the 93 held nitrogen, and none was a boride or phosphide of an early transition metal.", "at_300_k_microohm_cm": 148.0, "at_other_broadenings_microohm_cm": {"0.05 eV": 147.0, "0.2 eV": 150.0, "0.4 eV": 170.0}, "notes_on_the_results": {"cautions": ["Among the checked alloys that were calculated at 100 to 200 µΩ cm, one constant did as well as this method (22%), so a small difference from another such alloy may not be real."]}}, "density_of_states": {"method": "Our sums over the same levels, in r²SCAN without spin, by our plane-wave PAW DFT code, each broadened by exp(−x²/s²) with s = 0.15 eV, and counting both spins.", "known_error": "It wasn't checked against measurements. A measured Sommerfeld coefficient is larger than the bare one, by the electrons' coupling to vibrations and spins.", "at_the_fermi_level_per_ev_and_atom": 1.2}, "notes_on_the_results": {"caution": ["Some or all of this alloy's cells have partly unmixed, into domains about as wide as a cell. So the values can depend on the cell's size, and needn't be a uniform glass's."]}, "run_times": ["r²SCAN ground state and Kubo–Greenwood sums in our DFT code (100 atoms): 365 s on 60 vCPUs (Intel Xeon)."]}